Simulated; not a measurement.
{"step": "NiCp(NO)* + H* → Ni(NO)* + CpH*", "covered_by": "H*, 9 in the cell, or 7.8 a nm²", "abbreviations": {"CpH": "cyclopentadiene, C5H6", "Cp": "cyclopentadienyl, C5H5"}, "face": "NiSi₂(111)", "about": "Part of a network of reactions for the thermal atomic layer deposition of NiSi2 on itself. The slab was cut from the crystal at rev-vdW-DF2's lattice (a = 5.437 Å), and is 10.9 Å thick, with its lowest 50% of atoms held and Si outermost. In rev-vdW-DF2 it had the lowest surface energy of 18 endings of 9 low-index faces that aren't polar, each in its smallest cell, at chemical potentials midway between those of the film's equilibria with its two neighbouring solids. In rev-vdW-DF2's tests of this slab with Cl, CO and an adatom, a finer k-mesh than the energies' moved an energy of adsorption by up to 0.02 eV (2.5%), a wider cell (where the site was the same) by 0.009 eV (1.1%), and more held layers by 0.01 eV (1.2%), where the percentages are of those energies' mean size.", "method": "Plane-wave PAW DFT in our DFT code. rev-vdW-DF2 made the structures and vibrations, from starts that learned potentials proposed, and r²SCAN+rVV10, optB88-vdW and RPBE are single points on those structures. optB88-vdW is close kin to rev-vdW-DF2, so their agreement shows little. RPBE has no dispersion, so it binds large fragments too weakly, to the slab and to each other. A star marks what is adsorbed. Energies are electronic, with no zero-point energy unless they say so. PET-MAD ran with D3 dispersion. The slab is Ni36Si72, with its lowest 54 atoms held, in a cell of 1.15 nm² by 27.5 Å, with a dipole correction. Its k-mesh is 2×2 shifted for structures and 3×3 shifted for energies, which are extrapolated from a Gaussian smearing of 0.2 eV. Each energy had a search for lower electronic states. rev-vdW-DF2's also tested for a magnet, and the other methods have spin only where it found one. In a bond or a structure the slab's atoms are marked (s) and the layer's (l), and z is from the slab's highest atom under the layer alone. Atoms count as bonded within 1.22 times the sum of their covalent radii plus 0.1 Å, and hollows of different stacking aren't told apart. Wavenumbers are with the slab held still, so by the reduced mass the stretch of a bond to one of its atoms is too low, by up to about half where that atom is much the lighter. The layer is held still too, so the stretch of a heavy atom's bond to one of its light atoms can be several times too low. The layer's copies are spectators, and whatever the equation names is added to them. Every structure has that same count, which stay whole on the slab but are arranged anew, and its energy is taken against the layer alone, as its own search arranged it, which needn't be the lowest way. What is added can squeeze the spectators into the rest of a small cell, which can cost more than on a wide face at this coverage. Only a metal atom that is added, bare or in a complex, may bond to spectators, and not if one of its ligands is their like. Any other bond to one counts as another species, and so as another step. Whether such a layer would form, or last at a process's temperature, isn't tested here. Each reactant and product is at its lowest found, in a cell of its own with the whole layer. But NiCp(NO)* was sought by landing the free molecule, so a lower form may lie behind a barrier. A path may pass through such a form, and the values still count from the given one.", "the_layer_alone_in_rev-vdW-DF2": {"copies_by_their_bonds": {"H to 1 Si": 9}}, "search": "The learned potential PET-MAD began 64 scans, tried tops in 160 further arrangements of the spectators, and refined the lowest. A further search put DFT's top on the clean face among the spectators. DFT tried only the lowest few paths, and a lower one may exist. Moves between sites, of the spectators too, are taken to be faster than the step.", "known_errors": ["Against 15 barriers of small molecules on Ru, Rh, Ir and NiAl, derived from measurements (three are those of functionals that match molecular beams, one of them RPBE), the mean absolute error was 0.41 eV (46% of the mean size) in rev-vdW-DF2, 0.50 (55%) in r²SCAN+rVV10, 0.35 (39%) in optB88-vdW and 0.16 (18%) in RPBE. On average rev-vdW-DF2 put the 7 from the gas 0.56 eV (77%) too low, the 5 splittings on the surface 0.29 eV (31%) too low and the 3 recombinations 0.28 eV (22%) too high. In rev-vdW-DF2, 29 differences between them of over 0.2 eV (0.87 on average) were 58% off, and 86% had the right sign. So rev-vdW-DF2 missed our pass mark (0.2 eV and 25%, with differences under 50% off and 85% right in sign). RPBE met it. Trends between faces are barely tested. No measured case had a halogen, a precursor or a large ligand, or was on Mo or a silicide.", "In all 26 whole reactions that were checked against tabulated enthalpies (of metal halides, carbonyls and RuO₄), all four methods put the way from the gaseous precursor to the film too far uphill, by a mean 1.6 to 1.9 eV a molecule (47% to 57% of the mean size). Their spread doesn't show this error, and how it's shared among the steps is unknown.", "That check is of clean faces. Among spectators only two values were checked, water's binding among O on Ru and CO's barrier to burning among O on Rh (with 0.44 of a layer, against the measured 0.5), and the mean absolute error was 0.18 eV (20% of the mean size) in rev-vdW-DF2, 0.33 (37%) in r²SCAN+rVV10, 0.18 (21%) in optB88-vdW and 0.27 (30%) in RPBE. These are too few for a pass.", "A lower arrangement may exist. A fragment that is no step's reactant has seldom had such a start.", "Of 161 random states and tops on covered faces, a search twice as long from another seed found one lower by over 0.1 eV for 29 (18%), by 1.12 eV at most, and only a higher one for 25. It found one for 1 of the 2 that had none.", "In 14 random cases with no spin in the narrower cells, VASP's r²SCAN+rVV10 gave the saddles' heights over their two ends within 0.008 eV of this program's on average (1.0% of their mean size), and 0.04 eV at worst."], "outcome": "The top is a saddle that was converged on DFT's forces, with a negative curvature along its mode. DFT relaxations from its two sides gave the structures before and after it. Those could stop at 0.05 eV/Å, so either may be a shelf and no true minimum. It's the highest point of a path of several stages, not all of which DFT followed. ", "top_above_the_reactants_eV": {"covered": {"rev-vdW-DF2": 0.81, "r²SCAN+rVV10": 1.13, "optB88-vdW": 0.68, "RPBE": 0.98, "range": "0.45 eV, 50% of their mean size (0.45 eV without RPBE)"}}, "rates": {"about": "By transition-state theory, at kT/h over the highest in free energy of the top and the two sides, with no tunnelling, diffusion or count of equivalent paths. Where two fragments meet, a constant is per site, and is to be multiplied by both coverages. The adsorbate's atoms vibrate harmonically on a rigid slab, with imaginary modes and those under 50 cm⁻¹ raised to that, which understates the entropy of what is loosely bound. They leave out the layer's own vibrations and the entropy of its arrangements. The products apart have no energy here, so no rise to them is counted.", "°C": [200, 300, 400], "forward": {"rev-vdW-DF2_zero_point_change_to_the_top_eV": -0.03, "rev-vdW-DF2_prefactor_over_the_top_at_300_°C_per_s": "4.4e+12", "log10_rate_constant_per_s": {"rev-vdW-DF2": [4.3, 5.8, 6.8], "r²SCAN+rVV10": [0.9, 3.0, 4.4], "optB88-vdW": [5.7, 6.9, 7.8], "RPBE": [2.5, 4.3, 5.5], "range": [4.8, 3.9, 3.4], "range_without_RPBE": [4.8, 3.9, 3.4]}}}, "in_rev-vdW-DF2": {"apart": {"NiCp(NO)*": "Ni to 1 Si; N to 1 Ni and 1 Si; O to 1 Si", "H*": "H to 1 Ni and 1 Si"}, "along_the_path": {"before": {"eV_against_the_top_on_the_structures_mesh": -0.67, "parting_Ni1–C4_Å": 2.15, "forming_C4–H14_Å": 2.75, "bonded": "Ni to 1 Si; N to 1 Ni and 1 Si; O to 1 Si; H to 1 Si"}, "top": {"eV_against_the_top_on_the_structures_mesh": 0.0, "parting_Ni1–C4_Å": 2.03, "forming_C4–H14_Å": 2.76, "bonded": "Ni to 1 Si; N to 1 Ni and 1 Si; O to 1 Si; H to 1 Si"}, "after": {"eV_against_the_top_on_the_structures_mesh": -1.04, "parting_Ni1–C4_Å": 2.42, "forming_C4–H14_Å": 3.62, "bonded": "Ni to 3 Ni and 4 Si; C to 1 Si; N to 1 Ni and 1 Si; O to 1 Si; H to 1 Si"}}, "at_the_top": {"bonds_to_the_slab_Å": {"Ni1–Si(s)": [2.38], "N12–Si(s)": [1.81], "N12–Ni(s)": [1.97], "O13–Si(s)": [1.74], "H14–Si(s)": [1.64]}, "own_bonds_Å": {"Ni1–C2": 2.14, "Ni1–C4": 2.03, "C2–C4": 1.42, "Ni1–C6": 2.31, "C4–C6": 1.43, "C6–C8": 1.41, "C2–C10": 1.46, "C8–C10": 1.43, "Ni1–N12": 1.94, "N12–O13": 1.51, "Ni1–H14": 1.61}, "bader_charge_e": -2.1, "bader_charges_e": {"Ni1": 0.52, "C2": -0.12, "C4": -0.11, "C6": -0.09, "C8": -0.05, "C10": -0.18, "N12": -0.96, "O13": -0.96}, "work_function_eV": {"the_layer_alone": 4.84, "with_it": 4.3}, "wavenumbers_cm-1": "114i 59 66 88 117 131 143 175 229 321 336 501 552 556 569 580 622 678 715 750 776 798 810 848 870 961 994 1028 1041 1079 1092 1235 1282 1320 1392 1406 1447 3068 3123 3129 3143 3148", "to_the_nearest_spectators_Å": ["H3–H(l) 2.04", "H9–H(l) 2.45", "N12–H(l) 2.61"]}}, "notes": ["The two faces' tops are bound in unlike ways, so their difference includes a change of path."], "notes_on_the_results": {"doubts": ["The top, with the layer, moves an atom of the slab by about 0.81 Å, so it doesn't simply lie on the face as that was cut."]}, "run_times": ["a search for a fragment's layers with the learned potential PET-MAD (135 atoms): 2,853 s on 16 vCPUs (AMD EPYC).", "anneals by molecular dynamics, and relaxations with a learned potential, and not DFT (117 atoms): 87 s on one shared H100.", "relaxations with a learned potential, and not DFT (117 atoms): 1 s on one shared H100.", "rev-vdW-DF2 relaxation of a slab in our DFT code, 5 runs (117 atoms): 74 to 150 s each on 16 vCPUs (AMD EPYC, Intel Xeon).", "rev-vdW-DF2 single point on a slab in our DFT code, with a search for lower electronic states, 4 runs (117 to 131 atoms): 33 to 660 s each on 16 vCPUs (AMD EPYC, Intel Xeon).", "a search for a fragment's poses with the learned potential PET-MAD (121 atoms): 2,072 s on 16 vCPUs (Intel Xeon).", "a search for a step's saddles with the learned potential PET-MAD, 3 runs (122 to 131 atoms): 1,189 to 9,761 s each on 16 vCPUs (Intel Xeon).", "a search for a fragment's poses among spectators with the learned potential PET-MAD (130 atoms): 1,646 s on 16 vCPUs (Intel Xeon).", "rev-vdW-DF2 search for a saddle and its ends in our DFT code, with the learned potential PET-MAD choosing the steps (131 atoms): 1,797 s on 16 vCPUs (Intel Xeon).", "r²SCAN+rVV10 single point on a slab in our DFT code, with a search for lower electronic states, 2 runs (117 to 131 atoms): 357 to 882 s each on 16 vCPUs (Intel Xeon).", "optB88-vdW single point on a slab in our DFT code, with a search for lower electronic states, 2 runs (117 to 131 atoms): 85 to 199 s each on 16 vCPUs (Intel Xeon).", "RPBE single point on a slab in our DFT code, with a search for lower electronic states, 2 runs (117 to 131 atoms): 34 to 110 s each on 16 vCPUs (AMD EPYC, Intel Xeon).", "rev-vdW-DF2 force constants of an adsorbate by finite differences in our DFT code, 3 runs (131 atoms): 728 to 1,287 s each on 16 vCPUs (Intel Xeon)."]}